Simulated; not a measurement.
{"formula": "Tl3AgI5", "space_group": "P-62c", "property": "effective masses", "method": {"name": "r²SCAN+rVV10 without spin–orbit coupling or phonons, as the bare bands' conductivity masses, averaged over each edge's carriers at 300 K", "program": "The DFT code and BoltzTraP2 26.3.1", "known_error": "In our tests against HSE06 with spin–orbit coupling, r²SCAN's mean masses were 8% off for the electrons of 12 semiconductors and 13% off for the holes of nine, which were mostly too light."}, "notes": ["A carrier's mass is the harmonic mean over directions.", "The distance to the next band is the least at one k-point, among the states within 0.1 eV of the edge.", "Spin–orbit coupling on its heavy atoms can change the masses markedly.", "Spin–orbit coupling splits a degenerate valence top, and can make the holes' density-of-states mass lighter.", "Values are capped at 50 mₑ. A heavier mass is only rough, and the interpolation's noise can make it far too light.", "The remaining notes are on the crystal's structure and ground state.", "r²SCAN+rVV10 puts Cu's and Ag's filled d levels too high, so such a compound's gap is typically 1 to 2 eV too narrow, and can close."], "values": {"electron_mass_mₑ": 0.29, "electron_masses_by_direction_mₑ": {"in the ab plane": "over 50", "along c": 0.096}, "electron_density_of_states_mass_mₑ": 4.3, "effective_density_of_conduction_states_at_300_K_per_cm3": 2.3e+20, "conduction_bottom_at": "L", "distance_to_the_next_conduction_band_eV": 0.0, "hole_mass_mₑ": 1.3, "hole_masses_by_direction_mₑ": {"in the ab plane": 1.6, "along c": 1.0}, "hole_density_of_states_mass_mₑ": 2.0, "effective_density_of_valence_states_at_300_K_per_cm3": 6.9e+19, "valence_top_at": "Γ", "distance_to_the_next_valence_band_eV": 0.0}, "structure": {"cell": {"a": 10.432, "c": 13.237}, "sites": [["Tl", "6g", 0.3725, 0, 0], ["Tl", "6h", 0.0268, 0.6369, 0.25], ["Ag", "4e", 0, 0, 0.1223], ["I", "4f", "1/3", "2/3", 0.1067], ["I", "4f", "1/3", "2/3", 0.6403], ["I", "6g", 0.7499, 0, 0], ["I", "6h", 0.2503, 0.0048, 0.25]], "relaxed_in": "r²SCAN+rVV10", "starting_structure": "a calculated one from the Materials Project"}, "ground_state": {"method": "r²SCAN+rVV10", "program": "dft", "energy_above_hull_meV_per_atom": 0, "magnetic_order": "none"}, "notes_on_the_results": {"notes": ["Electrons, whose edge lies at L: 97 mₑ in the ab plane and 0.096 along c, with a harmonic mean of 0.29. Their density-of-states mass, with all bands and valleys, is 4.33 mₑ. Two bands meet at the edge, to within 5 meV.", "Two bands meet at the valence top, to within 5 meV."]}, "run_times": {"this_property": ["r²SCAN+rVV10 single point with band energies, 6 runs (36 atoms, 18 k-points): from 44 s (bands at 12 k-points) to 13 min (bands at 248 k-points) on 16 vCPUs, summing to 36 min.", "BoltzTraP2, band interpolation and Boltzmann transport (36 atoms, 10 bands, 428 irreducible k-points): 8 s on 4 vCPUs (AMD EPYC).", "Together these used 9.6 vCPU-hours."]}}